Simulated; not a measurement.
{"formula": "ScPdSn2", "space_group": "P4/mmm", "property": "plasma frequency and Fermi velocity", "method": {"name": "r²SCAN", "program": "The DFT code and BoltzTraP2 26.3.1", "known_error": "In our tests on 28 metals, its plasma frequencies missed the measured ones by 13% in the median and were mostly too high, most of all in the magnets Fe and FeSn, at 1.7 and 2.6 times the measured."}, "notes": ["BoltzTraP2 interpolated the bands from 576 irreducible k-points. The sums over the Fermi surface are at 300 K, without spin–orbit coupling. The plasma frequency is Drude's, unscreened. All electrons are taken to have one mean free path λ, which isn't calculated. Correlations that make electrons heavier are left out.", "The remaining notes are on the crystal's structure and ground state.", "r²SCAN puts grey tin, the reference for Sn, about 0.1 eV per atom too far below white tin, the metal (against the real difference in Mehl et al., arXiv:2010.07168). So a metal's formation energy can be about 0.1 eV too high for each Sn atom, as our fit to measured intermetallics also finds, with a wide scatter. That changes its energy above the hull only where elemental Sn is a competing phase."], "values": {"plasma_frequency_eV": 5.65, "rms_fermi_velocity_1e5_m_per_s": 7.3, "resistivity_times_mean_free_path_1e-16_ohm_m2": 11.8, "lowest_plasma_frequency_eV": 5.53, "highest_plasma_frequency_eV": 5.88, "resistivity_times_mean_free_path_along_best_axis_1e-16_ohm_m2": 10.5, "resistivity_times_mean_free_path_along_worst_axis_1e-16_ohm_m2": 12.5}, "structure": {"cell": {"a": 4.427, "c": 4.118}, "sites": [["Sc", "1a", 0, 0, 0], ["Pd", "1c", 0.5, 0.5, 0], ["Sn", "2e", 0, 0.5, 0.5]], "relaxed_in": "r²SCAN", "starting_structure": "a calculated one from the Alexandria database"}, "ground_state": {"method": "r²SCAN", "program": "dft", "energy_above_hull_meV_per_atom": 121, "magnetic_order": "none"}, "notes_on_the_results": {"notes": ["The plasma frequency is 5.53 eV in the ab plane and 5.88 along c, with a root mean square of 5.65. On their own k-mesh, these sums have 0.46 states per eV and atom at the Fermi level.", "The resistivity times λ is 12.5 × 10⁻¹⁶ Ω m² in the ab plane and 10.5 along c, with a harmonic mean of 11.8."]}, "run_times": {"this_property": ["r²SCAN single point with band energies, 5 runs (4 atoms, 588 k-points): from 9 s (bands at 100 k-points) to 15 s (bands at 320 k-points) on 4 vCPUs, summing to 53 s.", "BoltzTraP2, band interpolation and Boltzmann transport, 3 runs (4 atoms, 3 bands): from 14 s (100 irreducible k-points) to 15 s (576 irreducible k-points) on 4 vCPUs (AMD EPYC), summing to 44 s.", "Together these used 6.5 vCPU-minutes."]}}